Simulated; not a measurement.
{"step": "C2H5* → C2H4* + H*", "face": "C54-TiSi₂(131)", "about": "Part of a network of reactions for the thermal atomic layer deposition of TiSi2 on itself. The slab was cut from the crystal at rev-vdW-DF2's lattice (a = 4.805, b = 8.267, c = 8.541 Å), and is 7.5 Å thick, with its lowest 50% of atoms held and Si and Ti outermost. In rev-vdW-DF2 its surface energy is 10% above that of the lowest face that was tried, (111), at chemical potentials midway between those of the film's equilibria with its two neighbouring solids. In rev-vdW-DF2's tests of this slab with Cl, CO and an adatom, a finer k-mesh than the energies' moved an energy of adsorption by up to 0.01 eV (0.8%), a wider cell (where the site was the same) by 0.008 eV (0.5%), and more held layers by 0.01 eV (0.7%), where the percentages are of those energies' mean size. By rev-vdW-DF2's static energies this ending would take up more Si even at the film's Si-poor limit, so a lone fragment here binds to a face that would probably be partly covered. The film is taken to be this form of the crystal, though it may grow in another, or be amorphous.", "method": "Plane-wave PAW DFT in our DFT code. rev-vdW-DF2 made the structures and vibrations, from starts that learned potentials proposed, and r²SCAN+rVV10, optB88-vdW and RPBE are single points on those structures. optB88-vdW is close kin to rev-vdW-DF2, so their agreement shows little, and RPBE has no dispersion, so it binds large fragments too weakly. A star marks what is adsorbed. Each fragment is alone in its cell on a clean face, where a film that grows is crowded and rough. Energies are electronic, with no zero-point energy unless they say so. The slab is Ti24Si48, with its lowest 36 atoms held, in a cell of 1.11 nm² by 25 Å, with a dipole correction. Its k-mesh is 2×2 shifted for structures and 3×3 shifted for energies, which are extrapolated from a Gaussian smearing of 0.2 eV. Each energy had a search for lower electronic states. rev-vdW-DF2's also tested for a magnet, and the other methods have spin only where it found one. Wavenumbers are with the slab held still, so by the reduced mass the stretch of a bond to one of its atoms is too low, by up to about half where that atom is much the lighter. Reactants and products are each at their lowest found, and apart, from runs that aren't among those timed here. Atoms count as bonded within 1.22 times the sum of their covalent radii plus 0.1 Å, and hollows of different stacking aren't told apart.", "search": "The learned potential PET-MAD began 18 scans and 40 guesses with the bonds half made, and refined the lowest, which it also tried at 24 other places. Another learned potential climbed from 32 copies of the lowest tops. DFT tried 4 of the lowest paths, and a lower one may exist. Moves between sites and conformers are taken to be faster than the step. One calculator jumped between all these structures, which is the likely cause of any warning on its trajectory's energy.", "known_errors": ["Against 15 barriers of small molecules on Ru, Rh, Ir and NiAl, derived from measurements (three are those of functionals that match molecular beams, one of them RPBE), the mean absolute error was 0.41 eV (46% of the mean size) in rev-vdW-DF2, 0.50 (55%) in r²SCAN+rVV10, 0.35 (39%) in optB88-vdW and 0.16 (18%) in RPBE. On average rev-vdW-DF2 put the 7 from the gas 0.56 eV (77%) too low, the 5 splittings on the surface 0.29 eV (31%) too low and the 3 recombinations 0.28 eV (22%) too high. In rev-vdW-DF2, 29 differences between them of over 0.2 eV (0.87 on average) were 58% off, and 86% had the right sign. So rev-vdW-DF2 missed our pass mark (0.2 eV and 25%, with differences under 50% off and 85% right in sign). RPBE met it. Trends between faces are barely tested. No measured case had a halogen, a precursor or a large ligand, or was on Mo or a silicide.", "A random 162 steps were searched again on PET-MAD alone, about three times as hard and from another seed. In rev-vdW-DF2 its top was over 0.1 eV lower (about 14% of a typical barrier) in 24, and that much higher in 11. Only 10 of the lower ones were converged saddles that lead to the products, and those were at most 0.5 eV lower.", "As a test of the program alone, VASP made r²SCAN+rVV10 single points on the same structures for 1099 steps of smaller fragments without spin. Its barriers differed from our DFT code's by a mean 0.004 eV (0.6% of their mean size), and by at most 0.03."], "outcome": "The top is a saddle that was converged on DFT's forces, with a negative curvature along its mode. DFT relaxations from its two sides gave the structures before and after it. Those could stop at 0.05 eV/Å, so either may be a shelf and no true minimum.", "top_above_the_reactants_eV": {"rev-vdW-DF2": 0.63, "r²SCAN+rVV10": 0.76, "optB88-vdW": 0.64, "RPBE": 0.68, "range": "0.13 eV, 19% of their mean size (0.13 eV without RPBE)"}, "reaction_energy_eV": {"rev-vdW-DF2": 0.14, "r²SCAN+rVV10": 0.18, "optB88-vdW": 0.18, "RPBE": 0.28, "range": "0.14 eV, 72% of their mean size (0.04 eV without RPBE)", "signs": "agree"}, "rates": {"about": "By transition-state theory, at kT/h over the highest in free energy of the top and the two sides, with no tunnelling, diffusion or count of equivalent paths. Where two fragments meet, a constant is per site, and is to be multiplied by both coverages. The adsorbate's atoms vibrate harmonically on a rigid slab, with imaginary modes and those under 50 cm⁻¹ raised to that, which understates the entropy of what is loosely bound.", "°C": [200, 300, 400], "forward": {"rev-vdW-DF2_zero_point_change_to_the_top_eV": -0.15, "rev-vdW-DF2_prefactor_over_the_top_at_300_°C_per_s": "1.6e+13", "log10_rate_constant_per_s": {"rev-vdW-DF2": [8.0, 9.0, 9.7], "r²SCAN+rVV10": [6.7, 7.9, 8.8], "optB88-vdW": [8.0, 8.9, 9.7], "RPBE": [7.5, 8.6, 9.3], "range": [1.3, 1.1, 0.9], "range_without_RPBE": [1.3, 1.1, 0.9]}}, "backward": {"rev-vdW-DF2_zero_point_change_to_the_top_eV": -0.02, "rev-vdW-DF2_prefactor_over_the_top_at_300_°C_per_s": "7.7e+13", "log10_rate_constant_per_s": {"rev-vdW-DF2": [8.8, 9.7, 10.4], "r²SCAN+rVV10": [7.8, 9.0, 9.8], "optB88-vdW": [9.1, 10.0, 10.7], "RPBE": [9.8, 10.6, 11.1], "range": [2.0, 1.6, 1.3], "range_without_RPBE": [1.3, 1.0, 0.9]}}}, "in_rev-vdW-DF2": {"apart": {"C2H5*": "C to 1 Si; C to 1 Ti", "C2H4*": "C to 1 Si and 1 Ti; H to 1 Ti; C to 1 Si", "H*": "H to 2 Ti"}, "along_the_path": {"before": {"eV_against_the_top_on_the_structures_mesh": -0.4, "parting_C4–H7_Å": 1.17, "bonded": "C to 1 Ti (×2); H to 1 Ti"}, "top": {"eV_against_the_top_on_the_structures_mesh": 0.0, "parting_C4–H7_Å": 1.75, "bonded": "C to 1 Ti (×2); H to 1 Si and 1 Ti"}, "after": {"eV_against_the_top_on_the_structures_mesh": -0.02, "parting_C4–H7_Å": 2.1, "bonded": "C to 1 Ti (×2); H to 1 Si and 1 Ti"}}, "at_the_top": {"bonds_to_the_slab_Å": {"C1–Ti(s)": [2.36], "C4–Ti(s)": [2.42], "H7–Ti(s)": [1.79], "H7–Si(s)": [1.8]}, "own_bonds_Å": {"C1–H2": 1.09, "C1–H3": 1.09, "C1–C4": 1.4, "C4–H5": 1.09, "C4–H6": 1.09}, "bader_charge_e": -0.59, "bader_charges_e": {"C1": -0.22, "H2": 0.03, "H3": 0.03, "C4": -0.15, "H5": 0.04, "H6": 0.04, "H7": -0.36}, "work_function_eV": {"clean": 4.38, "with_it": 4.34}, "d_band_centre_of_the_bonded_atoms_when_clean_eV": 0.95, "largest_move_of_a_slab_atom_Å": 0.1, "wavenumbers_cm-1": "451i 91 126 128 319 422 458 664 802 827 946 1035 1205 1212 1399 1463 1540 3020 3038 3097 3126", "structure_Å": "C1 0.00 0.00 2.20; H2 1.07 -0.18 2.34; H3 -0.33 1.04 2.27; C4 -0.91 -1.04 2.39; H5 -0.55 -2.02 2.71; H6 -1.94 -0.81 2.68; H7 -1.57 -1.85 0.98; Ti(s) -0.59 -0.70 0.02; Si(s) -2.10 -2.65 -0.54"}}, "run_times": ["a search for a fragment's poses with the learned potential PET-MAD (79 atoms): 178 s on 16 vCPUs (Intel Xeon).", "a search for a step's saddles with the learned potential PET-MAD (79 atoms): 999 s on 16 vCPUs (Intel Xeon).", "rev-vdW-DF2 search for a saddle and its ends in our DFT code, with the learned potential PET-MAD choosing the steps, 2 runs (79 atoms): 302 to 1,484 s each on 16 vCPUs (Intel Xeon).", "rev-vdW-DF2 relaxation of a slab in our DFT code (72 atoms): 31 s on 16 vCPUs (AMD EPYC).", "rev-vdW-DF2 single point on a slab in our DFT code, with a search for lower electronic states, 3 runs (72 to 79 atoms): 14 to 344 s each on 16 vCPUs (AMD EPYC, Intel Xeon).", "r²SCAN+rVV10 single point on a slab in our DFT code, with a search for lower electronic states, 2 runs (72 to 79 atoms): 104 to 118 s each on 16 vCPUs (AMD EPYC).", "optB88-vdW single point on a slab in our DFT code, with a search for lower electronic states, 2 runs (72 to 79 atoms): 31 to 72 s each on 16 vCPUs (AMD EPYC, Intel Xeon).", "RPBE single point on a slab in our DFT code, with a search for lower electronic states, 2 runs (72 to 79 atoms): 40 to 66 s each on 16 vCPUs (Intel Xeon).", "searches for saddles and their ends with a learned potential, and not DFT (79 atoms): 19 s on one shared H100.", "rev-vdW-DF2 force constants of an adsorbate by finite differences in our DFT code, 2 runs (79 atoms): 280 to 328 s each on 16 vCPUs (AMD EPYC, Intel Xeon)."]}